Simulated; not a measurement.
{"formula": "Y6C3OS2", "space_group": "C2/m", "property": "Bader charges", "method": {"name": "r²SCAN, with Bader's analysis of the density", "program": "our DFT code", "known_error": "In our tests on over 100 crystals, our DFT code's and VASP's mean charges of an element differed by 0.01 e in the median, and by about 0.3 e at most, in perchlorates, where our DFT code's match a calculation with all the electrons."}, "notes": ["A Bader charge is not an oxidation state: in a salt it's usually smaller, and in an alloy it also counts how the atoms share the space.", "Our own script averages the atoms' charges, and gives any maximum of the density on a bond between two like atoms of a non-metal or metalloid to those atoms.", "Electrons between the atoms, as in an electride, count as an atom's unless the density has a maximum there."], "caution": "The crystal's structure or ground state is in some doubt; see the notes after the results.", "values": {"mean_charges_e": {"Y": 1.88, "C": -2.27, "O": -1.53, "S": -1.48}, "mean_basin_volumes_Å3": {"Y": 14.2, "C": 20.4, "O": 17.7, "S": 25.5}}, "structure": {"cell": {"a": 16.231, "b": 3.662, "c": 7.475, "beta": 104.62}, "sites": [["Y", "4i", 0.1558, 0, 0.1048], ["Y", "4i", 0.1683, 0, 0.5591], ["Y", "4i", 0.4929, 0, 0.7526], ["C", "2a", 0, 0, 0], ["C", "4i", 0.3364, 0, 0.6625], ["O", "2c", 0, 0, 0.5], ["S", "4i", 0.3331, 0, 0.1668]], "relaxed_in": "r²SCAN", "starting_structure": "a calculated one from the Alexandria database"}, "ground_state": {"method": "r²SCAN", "program": "our DFT code", "energy_above_hull_meV_per_atom": 64, "magnetic_order": "none"}, "notes_on_the_results": {"notes": ["The remaining notes are on the crystal's structure and ground state.", "The ground state's bands, in r²SCAN, touch or overlap only slightly, and that functional can close a real gap."]}, "run_times": {"this_property": ["Our DFT code, r²SCAN single point with Bader charges (12 atoms, 441 k-points): 15 s on 16 vCPUs (AMD EPYC)."]}}